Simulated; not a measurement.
{"formula": "Mn3In2F8", "space_group": "C2/m", "property": "relaxed structure and formation energy", "method": {"name": "r²SCAN+U+rVV10 (U = 1.7 eV on Mn)", "program": "dft", "known_error": "On oxides and halides with a U in our tests, it missed measured formation enthalpies by 0.03 eV per atom and volumes by 2% on average; but in 131 F-rich crystals, r²SCAN+rVV10, mostly without a U, made every volume smaller than the measured one, by 6% on average. Its competing phases and elements may have used any of our builds. Put on one zero, their energies agreed within 0.13 meV per atom in nine of ten, but about one magnetic run in fifty ended in another state."}, "notes": ["A learned potential took the relaxation's first steps, and DFT finished it. No distortion of lower symmetry was looked for, except any that an order of spins or orbitals brings, so the crystal may be unstable against one.", "The hull is built from a list of measured and predicted phases of these elements, in the same method. Most of those were relaxed by a learned potential and then loosely by DFT, which in a few left the potential's cell as it was.", "The energies of the metals with a U, and of O₂, F₂ and Cl₂, each have a shift that is fitted to measured formation enthalpies.", "In our tests on fluorides of Cr and Co, the method favoured the metal's higher valence by about 0.2 eV per metal atom, which bears on the energy above the hull.", "A label such as Mn1 counts that element's sites, in the structure's order.", "The formation energy is relative to Mn's fitted energy, fcc In and F₂'s fitted energy.", "Our list of phases has no other structure of this formula, so none was compared.", "Its gap is called direct or indirect in the zone of the magnetic cell, which is twice as large as the crystal's primitive cell and folds its bands.", "In our tests on five chlorides and bromides, the gap in r²SCAN with a U was up to 1.5 eV too narrow. We have tested no fluoride, whose gap may be several eV too narrow.", "r²SCAN+U+rVV10 can choose the wrong magnetic order, or give one to a crystal that really has none."], "caution": "Some of these results are doubtful; see the notes after them.", "values": {"formation_energy_eV_per_atom": -2.529, "energy_above_hull_meV_per_atom": 88, "band_gap_eV": 3.05, "gap_is_direct": false, "least_direct_gap_eV": 3.19, "density_g_per_cm3": 3.91, "volume_Å3_per_atom": 17.84, "magnetic_order": "antiferromagnetic", "kind_of_order_is_decided_in_this_method": false, "net_moment_μB_per_formula_unit": 0.0, "dimensions_of_bonding": 2, "is_polar": false, "nearest_neighbours_Å": {"Mn–F": 2.1, "In–F": 2.38}, "neighbours": {"Mn1": "6 F (2 at 2.11 and 4 at 2.12 Å) [MnF₆ octahedron, angles 82 to 98°]", "Mn2": "6 F (2 at 2.10, 2 at 2.11 and 2 at 2.15 Å) [MnF₆ octahedron, angles 80 to 97°]", "In": "3 F (2 at 2.38 and 1 at 2.41 Å) [InF₃ trigonal pyramid]", "F1": "3 Mn (1 at 2.11 and 2 at 2.15 Å)", "F2": "2 Mn at 2.10 Å (94° apart) and 1 In at 2.41 Å", "F3": "2 Mn at 2.11 and 2.12 Å (99° apart) and 1 In at 2.38 Å"}, "shortest_distances_of_other_pairs_Å": {"Mn–Mn": 3.07}, "lowest_mixture_of_other_formulas": [{"formula": "MnF2", "space_group": "Pbcn", "share_of_atoms": 0.577, "formation_energy_eV_per_atom": -2.944, "structure_is_from": "the Materials Project"}, {"formula": "MnIn2F6", "space_group": "P-1", "share_of_atoms": 0.346, "formation_energy_eV_per_atom": -2.654, "structure_is_from": "Alexandria"}, {"formula": "In", "share_of_atoms": 0.077}], "energy_above_that_mixture_meV_per_atom": 88}, "structure": {"cell": {"a": 13.932, "b": 6.368, "c": 5.527, "beta": 108.97}, "sites": [["Mn", "2a", 0, 0, 0], ["Mn", "4h", 0, 0.2587, 0.5], ["In", "4i", 0.3064, 0, 0.8455], ["F", "4i", 0.0775, 0, 0.3972], ["F", "4i", 0.4095, 0, 0.5707], ["F", "8j", 0.0812, 0.2463, 0.8957]], "relaxed_in": "r²SCAN+U+rVV10 (U = 1.7 eV on Mn)", "before_relaxation": {"source": "a calculated one from the Alexandria database", "space_group": "C2/m", "cell": {"a": 14.01, "b": 6.588, "c": 5.684, "beta": 109.36}, "sites": [["Mn", "2a", 0, 0, 0], ["Mn", "4h", 0, 0.256, 0.5], ["In", "4i", 0.3072, 0, 0.8455], ["F", "4i", 0.0785, 0, 0.3974], ["F", "4i", 0.4103, 0, 0.5612], ["F", "8j", 0.0832, 0.2356, 0.8913]]}}, "notes_on_the_results": {"notes": ["Through its 6 F, each Mn shares edges with 4 Mn, and corners with 4 In. Through its 3 F, In shares corners with 6 Mn.", "The strongest bonds, judged by their lengths, form layers, and the shortest contact between those is In–F at 3.34 Å.", "The MnF₂ in the mixture lies 3 meV per atom below its usual form, which is in space group P4_2/mnm (COD 9007535).", "The relaxed crystal is itself among the listed phases, one from Alexandria.", "The magnetic order is undecided, since the lowest states are too close to rank with confidence.", "The gap depends on the order: in r²SCAN+U+rVV10 and on the same k-points, another state, with a net moment of 15.0 μB per formula unit, has a gap that is 0.15 eV narrower.", "Occupations of the d shells' natural orbitals, out of 1 for each spin, with U = 1.7 eV on Mn: Mn1, majority 1.00 × 3, 0.99 × 2 and minority 0.07 × 2, 0.03, 0.02 × 2; Mn2, majority 1.00 × 3, 0.99 × 2 and minority 0.07 × 2, 0.03, 0.02 × 2."]}, "run_times": {"relaxation_and_ground_state": ["The learned potential PET-OMat, first guess at the structure, which DFT may not use (13 atoms): 9 s on 4 vCPUs (AMD EPYC).", "r²SCAN+U+rVV10 single point, 6 runs (13 atoms, 48 k-points, spin-polarised): from 11 s (light settings) to 19 s on 4 vCPUs (AMD EPYC), summing to 82 s.", "r²SCAN+U+rVV10 single point, 11 runs (spin-polarised, light settings): from 9 s (26 atoms, 24 k-points) to 19 s (52 atoms, 12 k-points) on 16 vCPUs (AMD EPYC), summing to 2.4 min.", "r²SCAN+U+rVV10 relaxation, 5 runs (spin-polarised): from 13 s (13 atoms, 160 k-points, 2 steps) to 71 s (26 atoms, 120 k-points, 4 steps) on 16 vCPUs (AMD EPYC), summing to 2.6 min.", "r²SCAN+U+rVV10 single point with band energies, 3 runs (26 atoms, 120 k-points, spin-polarised): from 41 s (bands at 30 k-points) to 70 s (bands at 59 k-points) on 16 vCPUs (AMD EPYC), summing to 2.7 min.", "Together these used 2.2 vCPU-hours."]}}